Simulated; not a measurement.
{"step": "RuCl4* + Zn* → RuCl3* + ZnCl*", "face": "Ru(0001)", "about": "Part of a network of reactions for the thermal atomic layer deposition of Ru on itself. The slab was cut from the crystal at rev-vdW-DF2's lattice (a = 2.711, c = 4.276 Å), and is 6.4 Å thick, with its lowest 50% of atoms held. In rev-vdW-DF2's tests of this slab with Cl, CO and an adatom, a finer k-mesh than the energies' moved an energy of adsorption by up to 0.01 eV (0.5%), a wider cell (where the site was the same) by 0.01 eV (0.6%), and more held layers by 0.07 eV (3.3%), where the percentages are of those energies' mean size.", "method": "Plane-wave PAW DFT in our DFT code. rev-vdW-DF2 made the structures and vibrations, from starts that learned potentials proposed, and r²SCAN+rVV10, optB88-vdW and RPBE are single points on those structures. optB88-vdW is close kin to rev-vdW-DF2, so their agreement shows little, and RPBE has no dispersion, so it binds large fragments too weakly. A star marks what is adsorbed. Each fragment is alone in its cell on a clean face, where a film that grows is crowded and rough. Energies are electronic, with no zero-point energy unless they say so. The slab is Ru64, with its lowest 32 atoms held, in a cell of 1.02 nm² by 25 Å, with a dipole correction. Its k-mesh is 2×2 shifted for structures and 3×3 shifted for energies, which are extrapolated from a Gaussian smearing of 0.2 eV. Each energy had a search for lower electronic states. rev-vdW-DF2's also tested for a magnet, and the other methods have spin only where it found one. Wavenumbers are with the slab held still, so by the reduced mass the stretch of a bond to one of its atoms is too low, by up to about half where that atom is much the lighter. Reactants and products are each at their lowest found, and apart, from runs that aren't among those timed here. For a metal complex that any cycle doses, a whole silane, H2, O2, O3 and N2O, that is only among the forms in which it lands from the gas. Atoms count as bonded within 1.22 times the sum of their covalent radii plus 0.1 Å, and hollows of different stacking aren't told apart.", "search": "The learned potential PET-MAD began 18 scans and 40 guesses with the bonds half made, and refined the lowest, which it also tried at 24 other places. Another learned potential climbed from 32 copies of the lowest tops. DFT tried 3 of the lowest paths, and a lower one may exist. Moves between sites and conformers are taken to be faster than the step. One calculator jumped between all these structures, which is the likely cause of any warning on its trajectory's energy.", "known_errors": ["Against 15 barriers of small molecules on Ru, Rh, Ir and NiAl, derived from measurements (three are those of functionals that match molecular beams, one of them RPBE), the mean absolute error was 0.41 eV (46% of the mean size) in rev-vdW-DF2, 0.50 (55%) in r²SCAN+rVV10, 0.35 (39%) in optB88-vdW and 0.16 (18%) in RPBE. On average rev-vdW-DF2 put the 7 from the gas 0.56 eV (77%) too low, the 5 splittings on the surface 0.29 eV (31%) too low and the 3 recombinations 0.28 eV (22%) too high. In rev-vdW-DF2, 29 differences between them of over 0.2 eV (0.87 on average) were 58% off, and 86% had the right sign. So rev-vdW-DF2 missed our pass mark (0.2 eV and 25%, with differences under 50% off and 85% right in sign). RPBE met it. Trends between faces are barely tested. No measured case had a halogen, a precursor or a large ligand, or was on Mo or a silicide.", "In all 26 whole reactions that were checked against tabulated enthalpies (of metal halides, carbonyls and RuO₄), all four methods put the way from the gaseous precursor to the film too far uphill, by a mean 1.6 to 1.9 eV a molecule (47% to 57% of the mean size). Their spread doesn't show this error, and how it's shared among the steps is unknown.", "A random 162 steps were searched again on PET-MAD alone, about three times as hard and from another seed. In rev-vdW-DF2 its top was over 0.1 eV lower (about 14% of a typical barrier) in 24, and that much higher in 11. Only 10 of the lower ones were converged saddles that lead to the products, and those were at most 0.5 eV lower.", "As a test of the program alone, VASP made r²SCAN+rVV10 single points on the same structures for 1099 steps of smaller fragments without spin. Its barriers differed from our DFT code's by a mean 0.004 eV (0.6% of their mean size), and by at most 0.03."], "outcome": "The top is a saddle that was converged on DFT's forces, with a negative curvature along its mode. DFT relaxations from its two sides gave the structures before and after it. Those could stop at 0.05 eV/Å, so either may be a shelf and no true minimum. It's the highest point of a path of several stages, not all of which DFT followed.", "top_above_the_reactants_eV": {"r²SCAN+rVV10": 0.82, "optB88-vdW": 0.77, "RPBE": 0.36}, "reaction_energy_eV": {"rev-vdW-DF2": 0.57, "r²SCAN+rVV10": 0.64, "optB88-vdW": 0.51, "RPBE": 0.0, "range": "0.64 eV, 149% of their mean size (0.13 eV without RPBE)", "signs": "too near zero to tell"}, "rates": {"about": "By transition-state theory, at kT/h over the highest in free energy of the top and the two sides, with no tunnelling, diffusion or count of equivalent paths. Where two fragments meet, a constant is per site, and is to be multiplied by both coverages. The adsorbate's atoms vibrate harmonically on a rigid slab, with imaginary modes and those under 50 cm⁻¹ raised to that, which understates the entropy of what is loosely bound.", "°C": [200, 300, 400], "forward": {"rev-vdW-DF2_zero_point_change_to_the_top_eV": -0.02, "rev-vdW-DF2_prefactor_over_the_top_at_300_°C_per_s": "3.0e+13", "log10_rate_constant_per_s": {"rev-vdW-DF2": [4.8, 6.3, 7.4], "r²SCAN+rVV10": [4.9, 6.4, 7.5], "optB88-vdW": [5.4, 6.9, 7.9], "RPBE": [9.8, 10.5, 11.0], "range": [5.0, 4.2, 3.6], "range_without_RPBE": [0.6, 0.6, 0.5]}}, "backward": {"rev-vdW-DF2_zero_point_change_to_the_top_eV": 0.01, "rev-vdW-DF2_prefactor_over_the_top_at_300_°C_per_s": "3.6e+11", "log10_rate_constant_per_s": {"rev-vdW-DF2": [8.6, 9.1, 9.5], "r²SCAN+rVV10": [9.6, 9.9, 10.1], "optB88-vdW": [8.7, 9.2, 9.5], "RPBE": [7.7, 8.3, 8.8], "range": [1.9, 1.6, 1.3], "range_without_RPBE": [1.0, 0.8, 0.6]}}}, "in_rev-vdW-DF2": {"apart": {"RuCl4*": "Ru to 3 Ru; Cl to 1 Ru (×2); Cl to 2 Ru (×2)", "Zn*": "Zn to 3 Ru", "RuCl3*": "Ru to 3 Ru; Cl to 1 Ru (×2); Cl to 2 Ru", "ZnCl*": "Zn to 3 Ru"}, "along_the_path": {"before": {"eV_against_the_top_on_the_structures_mesh": -0.61, "parting_Ru1–Cl3_Å": 2.43, "forming_Cl3–Zn6_Å": 2.32, "bonded": "Ru to 1 Ru; Cl to 2 Ru (×2); Cl to 1 Ru; Zn to 3 Ru"}, "top": {"eV_against_the_top_on_the_structures_mesh": 0.0, "parting_Ru1–Cl3_Å": 5.38, "forming_Cl3–Zn6_Å": 2.13, "bonded": "Ru to 1 Ru; Cl to 2 Ru (×2); Cl to 1 Ru; Zn to 3 Ru"}, "after": {"eV_against_the_top_on_the_structures_mesh": -0.01, "parting_Ru1–Cl3_Å": 5.58, "forming_Cl3–Zn6_Å": 2.13, "bonded": "Ru to 1 Ru; Cl to 2 Ru (×2); Cl to 1 Ru; Zn to 3 Ru"}}, "at_the_top": {"bonds_to_the_slab_Å": {"Ru1–Ru(s)": [2.26], "Cl2–Ru(s)": [2.5, 2.58], "Cl4–Ru(s)": [2.42], "Cl5–Ru(s)": [2.46, 2.67], "Zn6–Ru(s)": [2.57, 2.6, 3.03]}, "own_bonds_Å": {"Ru1–Cl2": 2.38, "Ru1–Cl4": 2.38, "Ru1–Cl5": 2.37, "Cl3–Zn6": 2.13}, "bader_charge_e": -0.75, "bader_charges_e": {"Ru1": 0.53, "Cl2": -0.44, "Cl3": -0.55, "Cl4": -0.41, "Cl5": -0.43, "Zn6": 0.55}, "work_function_eV": {"clean": 5.3, "with_it": 5.76}, "d_band_centre_of_the_bonded_atoms_when_clean_eV": -1.46, "largest_move_of_a_slab_atom_Å": 0.06, "wavenumbers_cm-1": "27i 33 39 44 50 63 67 116 133 134 183 191 199 211 238 241 256 395", "structure_Å": "Ru1 0.00 0.00 2.19; Cl2 -2.10 1.13 2.16; Cl3 1.46 4.72 4.31; Cl4 -1.06 -2.12 2.41; Cl5 2.10 -1.12 2.20; Zn6 1.42 4.70 2.18; Ru(s) 0.09 -0.20 -0.06; Ru(s) -1.26 2.16 0.04; Ru(s) -2.65 -0.19 0.01; Ru(s) -1.27 -2.56 0.04; Ru(s) 1.50 -2.56 0.03; Ru(s) 2.82 -0.21 0.03; Ru(s) 0.07 4.51 -0.01; Ru(s) 2.81 4.47 0.00; Ru(s) 1.42 6.81 0.02"}}, "run_times": ["a search for a fragment's poses with the learned potential PET-MAD (69 atoms): 851 s on 16 vCPUs (AMD EPYC).", "a search for a step's saddles with the learned potential PET-MAD (70 atoms): 1,510 s on 16 vCPUs (AMD EPYC).", "rev-vdW-DF2 search for a saddle and its ends in our DFT code, with the learned potential PET-MAD choosing the steps, 2 runs (70 atoms): 716 to 2,187 s each on 16 vCPUs (AMD EPYC).", "rev-vdW-DF2 relaxation of a slab in our DFT code (64 atoms): 29 s on 16 vCPUs (AMD EPYC).", "rev-vdW-DF2 single point on a slab in our DFT code, with a search for lower electronic states, 3 runs (64 to 70 atoms): 18 to 324 s each on 16 vCPUs (AMD EPYC).", "r²SCAN+rVV10 single point on a slab in our DFT code, with a search for lower electronic states, 2 runs (64 to 70 atoms): 115 to 167 s each on 16 vCPUs (AMD EPYC).", "optB88-vdW single point on a slab in our DFT code, with a search for lower electronic states, 2 runs (64 to 70 atoms): 35 to 81 s each on 16 vCPUs (AMD EPYC, Intel Xeon).", "RPBE single point on a slab in our DFT code, with a search for lower electronic states, 2 runs (64 to 70 atoms): 31 to 49 s each on 16 vCPUs (AMD EPYC).", "searches for saddles and their ends with a learned potential, and not DFT (70 atoms): 6 s on one shared H100.", "rev-vdW-DF2 force constants of an adsorbate by finite differences in our DFT code (70 atoms): 677 s on 16 vCPUs (Intel Xeon)."]}